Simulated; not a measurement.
{"property": "cleavage", "host": "HfC", "host_structure": "rock-salt", "plane": "(1 1 0)", "series": ["The cleavage of rock-salt HfC", "The cleavage of rock-salt crystals on (1 1 0)"], "definition": "The work of separation is the energy to part the crystal at a cut, per unit area, and so is the sum of the two new faces' energies. The rigid one moves the two sides apart with no atom relaxed, and the traction is its slope with the opening. The cut is the one with the lowest relaxed work that was found in the plane's own cell, and the lowest work also counts any wider cell that was searched. Griffith's toughness is the stress intensity at which a sharp mode-I crack on this plane releases the lowest work, by anisotropic elasticity in plane strain. It is given as a range over the directions of the crack's front. It leaves out lattice trapping and plastic flow, so a ductile metal's real toughness is far higher. The z axis is the plane's normal, so a slab's upper face is (1 1 0).", "method": "r²SCAN in VASP 6.6.1 (a patched build), on 20 atoms that are 16.4 Å thick, in a cell of 3.28 × 4.64 Å, with about 12.5 Å of vacuum once they're apart. The learned potential PET-MAD ranked 2 cuts of the plane's own cell, and searched the lowest for other forms, in 90 relaxations from shakes and bursts of heat. It searched 3 doubled cells likewise, for reconstructions and stepped cuts, in 918 more. r²SCAN then relaxed the starts that are listed, and every value and structure here is DFT's. No atom was added or removed, and a reconstruction of a longer period would be missed. Proposed forms in which a layer peels off were left out, since in a metastable crystal they begin another phase. So were clean faces on which the search's heat or hard shakes had put an atom on another element's site, or sunk one metal below another, which takes diffusion. The slab's middle, with 4 of its atoms, was held as in the crystal. The rest was relaxed on 50 k-points, and the energy is on 144 k-points, with Methfessel–Paxton smearing of 0.2 eV and, where its faces differ, a dipole correction. A relaxation had that only if the slab has a gap and its two vacuum levels differ by over 1 eV. The closed cell has the same points in the plane, and its cut was opened by lengthening its third vector, with fewer points along that as it opens, which can move the curve's tail by up to 3% of the work. All values are from plane waves to 600 eV and the PAW datasets Hf_sv_GW and C_GW_new. Stresses were corrected for the basis's Pulay stress. Moments, parallel on each face, were tried on any d elements among the atoms that lose bonds, and then also on any C or N that loses about three or more. A magnetic state is given if it's over 4 meV lower, so where moments are just setting in, a traction can be too high by a few per cent of the peak. PBEsol, RPBE and r²SCAN+rVV10 repeated the key energies, and the traction at r²SCAN's peak, as single points on its structures, strained to their own lattices, but for r²SCAN+rVV10, which is on r²SCAN's. The other functionals had the starting moments of r²SCAN's magnetic states, and tried no others. Bader's charges are from critic2. Neighbours are listed out to 2.83 Å, or to 1.22 times the nearest one's distance if that is more, and gaps are those on the k-mesh. There is no spin–orbit coupling, zero-point motion or temperature.", "known_errors": "The main method missed its check against published measurements, most of them taken from abstracts or at second hand: Griffith's toughness was off by 64% (1.3 MPa√m) at the median of 12 measured planes of metallic crystals, and too low in 9, as plastic flow adds to the real one, and the order was right in 60% of the pairs whose measurements differ by over 30%. The plane of lowest toughness was one that is seen to cleave most readily in 36 of 47 crystals. In a sample of planes, a finer k-mesh or a thicker slab moved the work by under 1%, but by 3% where a face reconstructs deeply. Single points in a second code, our DFT code, on the same structures gave most works within 2%, and all within about 4%. With dispersion a slab still attracts its images: twice the vacuum raised such functionals' works by up to 0.013 J/m², which is 3% of a layered crystal's. A harder search of the wider cells was then added wherever a wider form competes, except in metallic elements, but such a plane may have a still lower one. The traction is that of the cut of the lowest rigid work, and on the learned potential another cut's peak is over 10% lower in 4% of planes.", "rigid_work_of_separation_J_per_m2": {"r2SCAN": 8.42, "PBEsol": 8.36, "RPBE": 7.29, "r2SCAN+rVV10": 8.99}, "relaxed_work_of_separation_J_per_m2": {"r2SCAN": 7.76, "PBEsol": 7.82, "RPBE": 6.71, "r2SCAN+rVV10": 8.35}, "relaxed_work_of_separation_in_a_wider_cell_J_per_m2": {"r2SCAN": 5.79, "PBEsol": 6.0, "RPBE": 4.87, "r2SCAN+rVV10": 6.43}, "agreement_on_the_lowest_work": "The methods span 1.56 J/m², or 27% of their mean size.", "peak_traction_GPa": {"r2SCAN": 50.6, "PBEsol": 50.7, "RPBE": 44.8, "r2SCAN+rVV10": 52.0}, "agreement_on_the_traction": "The methods span 7.2 GPa, or 15% of their mean size.", "opening_at_the_peak_r2SCAN_ang": 0.6, "Griffith_toughness_r2SCAN_MPa_sqrt_m": [1.67, 1.69], "stiffness_along_the_normal_r2SCAN_GPa": 510, "cut": {"bonds_broken_in_the_cell": "4 Hf–C of 2.32 Å", "outermost_atoms": "1 Hf + 1 C on both faces", "gap_between_its_atomic_planes_ang": 1.64, "bonds_broken_per_nm2": 26.3, "rigid_work_per_broken_bond_r2SCAN_eV": 2.0}, "perfect_crystal_r2SCAN": {"space_group": "Fm-3m (225)", "conventional_cell_to_which_the_indices_refer": {"a_ang": 4.641}, "atoms": [{"element": "Hf", "neighbours_ang": "6 C at 2.320", "bader_charge_e": 2.01}, {"element": "C", "neighbours_ang": "6 Hf at 2.320", "bader_charge_e": -2.01}]}, "rigid_opening_r2SCAN": {"columns": ["opening_ang", "energy_J_per_m2", "traction_GPa"], "rows": ["0 | 0.0 | 0.02", "0.15 | 0.207 | 25.7", "0.3 | 0.717 | 40.9", "0.45 | 1.395 | 48.4", "0.6 | 2.142 | 50.6", "0.8 | 3.141 | 48.7", "1.05 | 4.286 | 42.5", "1.4 | 5.585 | 31.8", "1.9 | 6.837 | 19.1", "2.6 | 7.75 | 8.41", "3.6 | 8.23 | 2.48", "apart | 8.416 | –"]}, "starts_on_the_coarser_mesh_r2SCAN": [{"start": "the rigid cut", "work_J_per_m2": 7.76, "ended": "as the one given"}, {"start": "the rigid cut", "cut": {"bonds_broken_in_the_cell": "6 Hf–C of 2.32 Å", "outermost_atoms": "1 C on the upper face and 1 Hf on the lower", "shape": "it shares one atomic plane's atoms between the sides"}, "work_J_per_m2": 13.4}, {"start": "the potential's lowest", "cut": {"bonds_broken_in_the_cell": "6 Hf–C of 2.32 Å", "outermost_atoms": "1 C on the upper face and 1 Hf on the lower", "shape": "it shares one atomic plane's atoms between the sides"}, "work_J_per_m2": 8.36}, {"start": "a shake of the best", "work_J_per_m2": 7.76}, {"start": "the potential's lowest", "cells": 2, "cut": "another, which is stepped", "work_J_per_m2": 5.79, "ended": "as the one given"}, {"start": "the potential's lowest", "cells": 2, "cut": "another, which is stepped", "work_J_per_m2": 6.91}], "relaxed_slab_r2SCAN": {"work_function_eV": 3.62, "outermost_atoms_of_either_face": [{"element": "C", "depth_ang": 0.0, "moved_outwards_ang": -0.06, "moved_sideways_ang": 0.0, "neighbours_ang": "2 Hf at 2.256, 2 Hf at 2.322", "bader_charge_e": -1.76}, {"element": "Hf", "depth_ang": 0.09, "moved_outwards_ang": -0.14, "moved_sideways_ang": 0.0, "neighbours_ang": "2 C at 2.170, 2 C at 2.322", "bader_charge_e": 1.84}, {"element": "C", "depth_ang": 1.51, "moved_outwards_ang": 0.08, "moved_sideways_ang": 0.0, "neighbours_ang": "2 Hf at 2.170, 2 Hf at 2.321, 2 Hf at 2.410", "bader_charge_e": -2.02}, {"element": "Hf", "depth_ang": 1.55, "moved_outwards_ang": 0.04, "moved_sideways_ang": 0.0, "neighbours_ang": "2 C at 2.256, 2 C at 2.321, 2 C at 2.344", "bader_charge_e": 1.99}], "structure": {"cell_ang": [[3.282, 0.0, 0.0], [0.0, 4.641, 0.0], [0.0, 0.0, 27.3]], "atoms_ang": ["Hf 1.641 2.320 6.394", "C -1.641 -4.641 6.307", "Hf 3.282 4.641 7.855", "C 0.000 -2.320 7.814", "Hf 4.922 6.961 9.579", "C 1.641 0.000 9.529", "Hf 6.563 9.282 11.171", "C 3.282 2.320 11.147", "Hf 8.204 11.602 12.813", "C 4.922 4.641 12.813", "Hf 9.845 13.922 14.454", "C 6.563 6.961 14.454", "Hf 11.485 16.243 16.096", "C 8.204 9.282 16.119", "Hf 13.126 18.563 17.688", "C 9.845 11.602 17.738", "Hf 14.767 20.883 19.412", "C 11.485 13.922 19.453", "Hf 16.408 23.204 20.873", "C 13.126 16.243 20.960"]}}, "slab_in_the_wider_cell_r2SCAN": {"cell": "4.64 × 6.56 Å", "sort": "a stepped cut, which shares the atoms otherwise between the sides", "work_function_eV": 3.9, "outermost_atoms_of_either_face": [{"element": "C", "depth_ang": 0.0, "neighbours_ang": "2 Hf at 2.189, 2 Hf at 2.321", "bader_charge_e": -1.87}, {"element": "Hf", "depth_ang": 0.04, "neighbours_ang": "2 C at 2.129, 2 C at 2.321", "bader_charge_e": 1.89}, {"element": "C", "depth_ang": 1.47, "neighbours_ang": "1 Hf at 2.129, 1 Hf at 2.308, 2 Hf at 2.322, 1 Hf at 2.333", "bader_charge_e": -1.9}, {"element": "Hf", "depth_ang": 1.55, "neighbours_ang": "1 C at 2.189, 1 C at 2.214, 1 C at 2.286, 2 C at 2.322", "bader_charge_e": 1.94}], "structure": {"cell_ang": [[0.0, 4.641, 0.0], [-6.563, 0.0, 0.0], [0.0, 0.0, 28.9]], "atoms_ang": ["Hf 1.641 -2.321 6.445", "C 0.071 -2.321 7.882", "Hf 6.658 -4.642 7.959", "C 1.641 -0.001 6.409", "Hf 3.186 -4.642 7.959", "C 1.641 -4.642 9.544", "Hf 8.204 -6.962 9.608", "C 3.211 -2.321 7.882", "Hf 4.922 -6.962 9.431", "C 3.284 -6.962 11.166", "Hf 9.853 -9.282 11.193", "C 4.922 -4.642 9.446", "Hf 6.554 -9.282 11.193", "C 4.922 -9.282 12.812", "Hf 11.485 -11.603 12.812", "C 6.560 -6.962 11.166", "Hf 8.204 -11.603 12.812", "C 6.563 -11.603 14.453", "Hf 13.126 -13.923 14.453", "C 8.204 -9.282 12.812", "Hf 9.844 -13.923 14.453", "C 8.204 -13.923 16.094", "Hf 14.767 -16.244 16.094", "C 9.844 -11.603 14.453", "Hf 11.485 -16.244 16.094", "C 9.847 -16.244 17.740", "Hf 16.416 -18.564 17.714", "C 11.485 -13.923 16.094", "Hf 13.118 -18.564 17.714", "C 11.485 -18.564 19.460", "Hf 18.048 -20.884 19.476", "C 13.123 -16.244 17.740", "Hf 14.767 -20.884 19.298", "C 13.197 -20.884 21.024", "Hf 19.784 -23.205 20.947", "C 14.767 -18.564 19.363", "Hf 16.312 -23.205 20.947", "C 14.767 -23.205 22.498", "Hf 21.330 -25.525 22.462", "C 16.337 -20.884 21.024"]}}, "run_times": ["r²SCAN relaxation of the crystal, in VASP (2 atoms): 259 s on 16 vCPUs (AMD EPYC).", "a search of cuts and their faces on the learned potential PET-MAD (20 atoms): 190 s on 16 vCPUs (AMD EPYC).", "r²SCAN relaxation of a slab, in VASP, 3 runs (20 atoms): 1,480 to 2,655 s each on 16 vCPUs (AMD EPYC, Intel Xeon).", "r²SCAN trial of moments, in VASP (20 atoms): 1,016 s on 16 vCPUs (AMD EPYC).", "r²SCAN relaxation of a slab, from a shake, in VASP (20 atoms): 1,196 s on 16 vCPUs (Intel Xeon).", "r²SCAN single point of a slab, in VASP, 4 runs (20 atoms): 683 to 2,409 s each on 16 vCPUs (AMD EPYC).", "r²SCAN single point of the closed cell, in VASP (20 atoms): 907 s on 16 vCPUs (AMD EPYC).", "r²SCAN single point of a partly opened cut, in VASP, 10 runs (20 atoms): 773 to 1,786 s each on 16 vCPUs (AMD EPYC, Intel Xeon).", "PBEsol relaxation of the crystal, in VASP (2 atoms): 28 s on 16 vCPUs (Intel Xeon).", "PBEsol single point of the closed cell, in VASP (20 atoms): 300 s on 16 vCPUs (AMD EPYC).", "PBEsol single point of a slab, in VASP, 2 runs (20 atoms): 491 to 618 s each on 16 vCPUs (AMD EPYC, Intel Xeon).", "PBEsol single point of a partly opened cut, in VASP (20 atoms): 565 s on 16 vCPUs (AMD EPYC).", "RPBE relaxation of the crystal, in VASP (2 atoms): 29 s on 16 vCPUs (AMD EPYC).", "RPBE single point of the closed cell, in VASP (20 atoms): 366 s on 16 vCPUs (AMD EPYC).", "RPBE single point of a slab, in VASP, 2 runs (20 atoms): 411 to 924 s each on 16 vCPUs (AMD EPYC, Intel Xeon).", "RPBE single point of a partly opened cut, in VASP (20 atoms): 384 s on 16 vCPUs (AMD EPYC).", "r²SCAN+rVV10 single point of the closed cell, in VASP (20 atoms): 2,079 s on 16 vCPUs (AMD EPYC).", "r²SCAN+rVV10 single point of a slab, in VASP, 2 runs (20 atoms): 1,165 to 2,887 s each on 16 vCPUs (AMD EPYC).", "r²SCAN+rVV10 single point of a partly opened cut, in VASP (20 atoms): 1,074 s on 16 vCPUs (Intel Xeon).", "a search of faces in a wider cell on the learned potential PET-MAD, 6 runs (40 atoms): 293 to 930 s each on 16 vCPUs (AMD EPYC, Intel Xeon).", "r²SCAN relaxation of a slab, in VASP, 4 runs (40 atoms): 748 to 2,113 s each on 32 vCPUs (AMD EPYC).", "r²SCAN trial of moments, in VASP (40 atoms): 3,117 s on 32 vCPUs (Intel Xeon).", "r²SCAN single point of a slab, in VASP, 2 runs (40 atoms): 1,272 to 2,126 s each on 32 vCPUs (AMD EPYC).", "PBEsol single point of a slab, in VASP, 2 runs (40 atoms): 785 to 986 s each on 32 vCPUs (AMD EPYC, Intel Xeon).", "RPBE single point of a slab, in VASP, 2 runs (40 atoms): 1,738 to 2,057 s each on 32 vCPUs (AMD EPYC, Intel Xeon).", "r²SCAN+rVV10 single point of a slab, in VASP, 2 runs (40 atoms): 1,455 to 2,826 s each on 32 vCPUs (AMD EPYC, Intel Xeon).", "r²SCAN phonons and stiffness of the unstrained crystal, in VASP (32 atoms): 1,386 s on 32 vCPUs (AMD EPYC)."]}